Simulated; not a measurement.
{"formula": "LiPaCSe", "space_group": "R-3m", "property": "band gap", "method": {"name": "HSE06, without phonons or spin–orbit coupling, but for the values that name the coupling", "program": "dft", "known_error": "In our three tests on gaps that end in an empty f level, HSE06 without spin–orbit coupling lay 0 to 1.1 eV above the measured optical gap."}, "notes": ["HSE06's band edges were sought on its k-mesh, at points where the ground state's bands lie at or near their edges, and where its own levels pointed to a narrower gap. So a place that symmetry doesn't fix is usually taken from those bands, and is only rough.", "The change that spin–orbit coupling makes to the gap is from HSE06 made self-consistent with it.", "Coordinates of k are in the reciprocal axes of the conventional cell.", "The remaining notes are on the crystal's structure and ground state.", "Few compounds of Pa have been made, so a missing competing phase is likelier than usual."], "values": {"band_gap_eV": 1.06, "gap_type": "indirect", "valence_top_at": "near k = (0.33, 0.33, 0.25)", "conduction_bottom_at": "Γ", "least_direct_gap_eV": 1.37, "least_direct_gap_at": "near k = (0.33, 0.33, 0)", "band_gap_with_spin_orbit_eV": 1.04, "least_direct_gap_with_spin_orbit_eV": 1.35}, "structure": {"cell": {"a": 3.994, "c": 31.374}, "sites": [["Li", "6c", 0, 0, 0.195], ["Pa", "6c", 0, 0, 0.3785], ["C", "6c", 0, 0, 0.3048], ["Se", "6c", 0, 0, 0.111]], "relaxed_in": "r²SCAN", "starting_structure": "a calculated one from the Alexandria database"}, "ground_state": {"method": "r²SCAN", "program": "dft", "energy_above_hull_meV_per_atom": 7, "band_gap_eV": 0.58, "band_gap_with_spin_orbit_eV": 0.55, "magnetic_order": "none"}, "run_times": {"this_property": ["HSE06 single point with band energies, 2 runs (8 atoms): 27 s (49 k-points, bands at 2 k-points) and 43 s (98 k-points, bands at 5 k-points) on 16 vCPUs (Intel Xeon).", "HSE06 single point (8 atoms, 98 k-points): 25 s on 16 vCPUs (Intel Xeon).", "HSE06+SOC single point with band energies (8 atoms, 49 k-points, bands at 2 k-points): 3.0 min on 16 vCPUs (Intel Xeon).", "Together these used 74 vCPU-minutes."]}}